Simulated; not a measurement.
{"material": "amorphous SiO₂/largely crystalline HfO₂ with an oxide layer of 75% B and 25% Pm", "family": "dipole layers between amorphous silica and largely crystalline hafnia", "design": {"dopant": "B", "codopant": "Pm", "share": 25}, "added_cations_1e14_per_cm2": {"B": 5.44, "Pm": 1.81}, "method": "Learned potentials made this structure. NEP89 quenched the two films, and PET-MAD relaxed them, and then, with every mass set to 25 u, melted the middle of the stack at 5000 K, held it at 3200 K for 4.5 ps, cooled it to 1400 K in 9 ps and then to 100 K, and relaxed it. r²SCAN in our DFT code at 500 eV (PAW, Γ point, dipole correction) then relaxed it for up to 12 steps, towards 0.12 eV/Å. Atoms tagged 0 stayed where the potentials put them, and those tagged 2 moved as one body. The undoped stacks' and crystalline oxides' values were calculated beforehand in our DFT code, with the same PAW files. A threshold shift is the vacuum step of a blank, which is the same stack with a layer of HfO₂, less this stack's. The learned potential is poor for open 4f shells, so it melted La in place of Pm, and only the DFT relaxation tells the two apart. There Pm is trivalent, with its 4f electrons held in the core, so their levels are left out of the gap.", "check_against_measurements": "This method missed its check: for six elements, differences between mean shifts were 0.32 V off, where 0.25 was allowed and predicting no change gives 0.44. That supports a large change's direction, and not its size. The other quantities are unchecked. No measured shift was compared for B. No measured shift was compared for Pm.", "limits": "There is no silicon channel, gate metal or fixed charge, and the layer was put at the interface by hand. The potentials have no explicit long-range electrostatics. PET-MAD's energies favour large dipoles more than r²SCAN's do, so it probably exaggerates differences between layers. The slab's free faces can set its gap. The melt's height is fixed by an assumed volume for each oxide, which the added thickness mostly repeats.", "note": "This is one small glass. Its step scatters from glass to glass by 0.6 to 1.2 V, depending on the layer, so only the mean of many is a prediction. A state's shares are as our DFT code divides it among the atoms, and another division would give other shares.", "caution": "Some of these results are doubtful; see the notes after them.", "zero_of_the_shifts": "The blank only adds HfO₂ to HfO₂, which should shift nothing, yet its vacuum step lies 0.26 ± 0.05 V from that of the stack with no layer, for an unknown cause. So the zero of these shifts is unsure by about that much, and those from the blank were mostly more negative than the measured ones.", "threshold_shift_of_all_cells_V": {"mean": -0.311, "standard_error": 0.077, "cells": 128, "mean_from_the_stack_with_no_layer": -0.047}, "r2SCAN": {"vacuum_step_hafnia_less_silica_eV": -1.199, "slab_gap_eV": 4.192, "highest_filled_state_shares": {"O": 0.95, "Si": 0.0, "Hf": 0.04, "B": 0.0, "Pm": 0.0}, "lowest_empty_state_shares": {"O": 0.43, "Si": 0.0, "Hf": 0.48, "B": 0.0, "Pm": 0.09}, "threshold_shift_V": -0.302, "largest_force_left_eV_per_angstrom": 0.098, "dopants": {"B": {"effective_coordination_number": 3.03, "oxygen_bond_angstrom": 1.385, "share_of_its_oxygens_on_Si": 0.33, "share_of_its_oxygens_on_Hf": 0.72}, "Pm": {"effective_coordination_number": 5.12, "oxygen_bond_angstrom": 2.394, "share_of_its_oxygens_on_Si": 0.18, "share_of_its_oxygens_on_Hf": 0.82}}, "Si_O_Si_bridges": 42, "oxygens_on_one_Si": 12, "O_O_bonds": 0}, "structure_from_the_learned_potentials": {"cell_angstrom": [10.5, 10.5, 29.0], "elements": "O Si O O O O Si O O O Si O O O Si O O Si O Si O Si O O O Si O Si Si O Si Si O O O O Si O O O O O Si O O O O O Si Si Si Si O O O O O O O O Si O O Si Si Si O O Si O Si O O Hf O Hf Hf Hf Hf O Hf O Hf Hf O O Hf O Hf O Hf O Hf O O Hf O O O Hf O Hf O O O O O O O O O O Hf O O O O O O O O O O O Hf Hf Hf O Hf O O Hf O O O O Hf O Hf O Hf O O O B Pm O O O O B O B O O B O O O O B Pm O B", "tags": "01010000100110100100010101110100001000111101111011010101101111101001001111221122122112121211222211111221222112212122211112221221111212111222212111111111111111111111", "positions_angstrom": [[2.121, 7.28, 5.293], [6.441, 8.574, 10.014], [10.264, 1.556, 8.028], [7.112, 2.931, 15.75], [2.691, 8.242, 7.782], [8.355, 8.876, 6.847], [4.831, 10.38, 6.177], [0.05, 10.174, 6.067], [4.134, 0.362, 12.502], [6.27, 8.581, 8.415], [0.687, 0.964, 6.804], [2.652, 9.199, 11.314], [1.306, 2.496, 10.079], [10.127, 7.461, 5.664], [1.371, 8.198, 11.319], [0.096, 8.623, 8.08], [5.405, 4.219, 6.443], [5.198, 5.81, 10.259], [1.073, 3.748, 7.633], [0.381, 2.865, 8.787], [3.674, 9.359, 5.598], [2.812, 2.543, 16.687], [3.021, 3.514, 5.77], [7.958, 8.992, 10.378], [0.8, 4.905, 5.309], [6.755, 4.342, 15.02], [8.039, 5.328, 15.35], [6.355, 3.484, 12.048], [0.868, 6.426, 5.877], [5.836, 4.565, 11.017], [1.425, 3.586, 6.057], [3.498, 0.993, 8.399], [4.831, 1.484, 5.702], [4.603, 10.494, 7.769], [7.457, 2.614, 11.267], [6.742, 6.724, 6.686], [9.913, 8.779, 6.618], [4.023, 2.496, 8.001], [3.432, 0.792, 9.976], [1.521, 4.537, 11.498], [9.217, 0.763, 10.804], [3.086, 5.565, 15.816], [6.857, 8.356, 6.929], [3.695, 5.979, 10.87], [1.763, 7.036, 12.388], [9.44, 3.26, 9.53], [6.106, 7.104, 10.594], [1.055, 6.288, 7.495], [2.564, 5.653, 12.003], [2.342, 4.68, 14.702], [1.317, 7.613, 8.385], [9.002, 9.746, 11.384], [0.813, 2.128, 5.654], [10.473, 8.992, 11.47], [2.126, 0.716, 7.547], [5.137, 2.472, 12.374], [1.656, 2.022, 12.749], [6.137, 9.443, 5.933], [2.346, 3.072, 15.195], [1.352, 7.346, 9.942], [3.89, 10.183, 11.037], [9.944, 2.994, 12.009], [6.896, 4.129, 13.412], [5.452, 5.758, 7.056], [8.982, 2.381, 10.85], [3.242, 7.932, 6.265], [4.287, 6.706, 6.449], [5.296, 9.55, 10.618], [4.372, 2.923, 6.458], [5.309, 5.519, 8.663], [1.029, 3.011, 11.631], [0.788, 5.017, 14.602], [4.418, 9.985, 20.103], [5.96, 1.357, 16.44], [2.658, 3.47, 21.686], [4.408, 4.884, 22.172], [3.899, 9.799, 14.476], [9.946, 2.91, 19.38], [4.407, 10.132, 22.185], [6.162, 5.996, 21.892], [5.957, 5.504, 18.939], [9.656, 3.466, 21.69], [0.907, 4.882, 22.172], [6.247, 9.129, 19.544], [0.907, 4.613, 20.07], [2.657, 0.744, 21.889], [9.096, 6.123, 18.808], [4.406, 8.758, 23.657], [9.675, 0.373, 16.078], [7.904, 3.509, 23.645], [7.384, 9.06, 14.473], [6.245, 0.568, 18.333], [9.658, 2.216, 23.274], [2.657, 8.718, 21.702], [4.404, 3.512, 23.643], [0.909, 10.13, 22.185], [8.015, 7.904, 19.128], [6.038, 3.54, 18.561], [7.2, 7.546, 15.701], [2.646, 3.615, 19.592], [4.413, 2.485, 16.66], [7.91, 4.882, 22.175], [0.907, 6.316, 23.703], [2.245, 3.708, 17.659], [4.408, 1.073, 23.702], [6.155, 3.472, 21.688], [6.155, 8.72, 21.702], [4.143, 5.009, 20.042], [9.717, 4.362, 18.003], [0.908, 1.072, 23.704], [0.91, 3.511, 23.643], [3.018, 9.155, 18.079], [2.658, 7.463, 23.281], [8.164, 2.251, 19.833], [7.913, 6.316, 23.705], [9.657, 0.739, 21.894], [6.16, 0.744, 21.891], [7.38, 5.943, 17.536], [1.026, 9.921, 20.012], [9.335, 6.972, 16.748], [0.163, 7.302, 19.353], [9.659, 5.994, 21.887], [9.656, 8.716, 21.7], [4.408, 6.317, 23.701], [6.225, 2.086, 19.75], [7.906, 10.13, 22.187], [6.158, 2.22, 23.272], [5.534, 8.892, 13.85], [2.637, 0.487, 19.18], [7.956, 10.098, 20.157], [9.964, 9.252, 17.441], [2.658, 2.221, 23.271], [7.821, 5.2, 20.044], [2.656, 5.996, 21.887], [2.106, 0.241, 14.244], [3.19, 4.97, 13.331], [9.699, 9.046, 19.566], [7.908, 1.071, 23.707], [9.659, 7.462, 23.281], [0.908, 8.758, 23.657], [6.16, 7.465, 23.283], [3.945, 2.015, 19.621], [7.903, 8.756, 23.658], [4.585, 10.098, 16.427], [3.531, 9.208, 16.816], [9.903, 3.766, 15.76], [2.283, 1.11, 17.252], [5.352, 5.006, 15.396], [9.526, 8.861, 15.234], [4.603, 5.907, 17.494], [1.301, 1.247, 13.87], [7.677, 0.208, 15.682], [4.867, 1.39, 13.103], [9.764, 1.751, 17.45], [5.148, 1.108, 14.403], [9.641, 8.277, 16.456], [8.328, 9.681, 12.841], [5.244, 7.431, 19.426], [3.053, 8.51, 15.767], [1.249, 2.002, 19.65], [4.373, 5.498, 16.246], [2.857, 7.339, 19.571], [0.089, 1.433, 14.607], [7.853, 6.475, 16.283]]}, "structure_after_r2SCAN": {"cell_angstrom": [10.5, 10.5, 29.0], "elements": "O Si O O O O Si O O O Si O O O Si O O Si O Si O Si O O O Si O Si Si O Si Si O O O O Si O O O O O Si O O O O O Si Si Si Si O O O O O O O O Si O O Si Si Si O O Si O Si O O Hf O Hf Hf Hf Hf O Hf O Hf Hf O O Hf O Hf O Hf O Hf O O Hf O O O Hf O Hf O O O O O O O O O O Hf O O O O O O O O O O O Hf Hf Hf O Hf O O Hf O O O O Hf O Hf O Hf O O O B Pm O O O O B O B O O B O O O O B Pm O B", "tags": "01010000100110100100010101110100001000111101111011010101101111101001001111221122122112121211222211111221222112212122211112221221111212111222212111111111111111111111", "positions_angstrom": [[2.121, 7.28, 5.293], [6.532, 8.647, 10.002], [10.264, 1.556, 8.028], [7.606, 3.151, 15.721], [2.691, 8.242, 7.782], [8.355, 8.876, 6.847], [4.831, 10.38, 6.177], [0.05, 10.174, 6.067], [4.358, 0.535, 12.516], [6.27, 8.581, 8.415], [0.687, 0.964, 6.804], [2.839, 9.256, 11.391], [1.363, 2.547, 10.057], [10.127, 7.461, 5.664], [1.536, 8.272, 11.312], [0.096, 8.623, 8.08], [5.405, 4.219, 6.443], [5.307, 5.868, 10.249], [1.073, 3.748, 7.633], [0.381, 2.865, 8.787], [3.674, 9.359, 5.598], [3.338, 2.89, 16.736], [3.021, 3.514, 5.77], [8.073, 9.036, 10.324], [0.8, 4.905, 5.309], [7.247, 4.565, 14.992], [8.569, 5.509, 15.355], [6.559, 3.644, 12.089], [0.868, 6.426, 5.877], [6.071, 4.694, 11.01], [1.425, 3.586, 6.057], [3.498, 0.993, 8.399], [4.831, 1.484, 5.702], [4.603, 10.494, 7.769], [7.58, 2.642, 11.35], [6.742, 6.724, 6.686], [9.913, 8.779, 6.618], [4.023, 2.496, 8.001], [3.483, 0.819, 9.985], [1.644, 4.604, 11.523], [9.333, 0.816, 10.727], [3.619, 5.826, 15.743], [6.857, 8.356, 6.929], [3.8, 6.01, 10.828], [1.889, 7.099, 12.374], [9.481, 3.305, 9.543], [6.17, 7.19, 10.584], [1.055, 6.288, 7.495], [2.702, 5.724, 11.994], [2.766, 4.887, 14.752], [1.317, 7.613, 8.385], [9.157, 9.799, 11.293], [0.813, 2.128, 5.654], [10.641, 9.088, 11.387], [2.126, 0.716, 7.547], [5.276, 2.727, 12.454], [1.888, 2.162, 12.747], [6.137, 9.443, 5.933], [2.881, 3.284, 15.211], [1.471, 7.408, 9.941], [4.04, 10.291, 11.087], [10.094, 2.999, 12.009], [7.239, 4.324, 13.38], [5.452, 5.758, 7.056], [9.086, 2.419, 10.875], [3.242, 7.932, 6.265], [4.287, 6.706, 6.449], [5.449, 9.677, 10.635], [4.372, 2.923, 6.458], [5.309, 5.519, 8.663], [1.171, 3.074, 11.619], [1.208, 5.196, 14.78], [5.012, 10.531, 20.128], [6.375, 1.614, 16.419], [3.199, 3.972, 21.691], [4.949, 5.386, 22.177], [4.202, 10.035, 14.59], [10.43, 3.32, 19.466], [4.949, 10.633, 22.19], [6.703, 6.498, 21.897], [6.472, 5.995, 18.909], [10.198, 3.968, 21.695], [1.449, 5.383, 22.177], [6.784, 9.581, 19.55], [1.473, 5.157, 20.077], [3.198, 1.246, 21.894], [9.655, 6.547, 18.799], [4.948, 9.259, 23.662], [10.009, 0.684, 16.121], [8.445, 4.011, 23.65], [7.725, 9.278, 14.478], [6.768, 1.004, 18.326], [10.2, 2.717, 23.279], [3.198, 9.22, 21.707], [4.945, 4.014, 23.648], [1.45, 10.632, 22.19], [8.544, 8.331, 19.09], [6.519, 4.03, 18.654], [7.692, 7.713, 15.602], [3.157, 4.098, 19.584], [4.942, 2.862, 16.728], [8.451, 5.384, 22.18], [1.448, 6.818, 23.708], [2.749, 4.089, 17.65], [4.949, 1.575, 23.707], [6.696, 3.974, 21.693], [6.696, 9.221, 21.707], [4.614, 5.552, 20.032], [10.235, 4.727, 18.061], [1.45, 1.574, 23.709], [1.452, 4.012, 23.648], [3.48, 9.534, 18.263], [3.199, 7.965, 23.286], [8.647, 2.683, 19.91], [8.454, 6.818, 23.711], [10.199, 1.241, 21.899], [6.701, 1.246, 21.897], [7.932, 6.28, 17.524], [1.495, 10.424, 20.046], [9.861, 7.296, 16.706], [0.711, 7.75, 19.371], [10.2, 6.496, 21.893], [10.197, 9.217, 21.706], [4.949, 6.819, 23.706], [6.703, 2.533, 19.77], [8.448, 10.631, 22.192], [6.699, 2.722, 23.278], [5.836, 9.135, 13.98], [3.165, 0.934, 19.285], [8.5, 10.534, 20.157], [10.459, 9.586, 17.412], [3.2, 2.722, 23.276], [8.367, 5.688, 20.053], [3.198, 6.498, 21.892], [2.389, 0.488, 14.363], [3.444, 5.117, 13.285], [10.234, 9.478, 19.559], [8.449, 1.572, 23.712], [10.2, 7.964, 23.286], [1.449, 9.259, 23.662], [6.701, 7.967, 23.288], [4.451, 2.509, 19.661], [8.444, 9.258, 23.664], [4.986, 10.411, 16.522], [3.943, 9.547, 16.982], [10.302, 4.006, 15.919], [2.82, 1.484, 17.364], [5.884, 5.272, 15.397], [9.935, 9.208, 15.213], [5.134, 6.296, 17.433], [1.602, 1.494, 13.943], [8.021, 0.434, 15.677], [5.048, 1.601, 13.129], [10.183, 2.061, 17.502], [5.377, 1.343, 14.425], [10.125, 8.61, 16.417], [8.542, 9.77, 12.768], [5.72, 7.915, 19.406], [3.419, 8.818, 15.974], [1.764, 2.486, 19.721], [4.898, 5.805, 16.208], [3.365, 7.718, 19.671], [0.435, 1.797, 14.707], [8.388, 6.712, 16.24]]}, "notes_on_the_results": {"known_limit": "Where our DFT code holds a lanthanide's 4f shell in the core, it uses pslibrary's PAW files with an added f projector. That projector was set by agreement with VASP, so a repeat in VASP isn't wholly independent. "}, "run_times": ["melt and quench of 2 cells with the learned potential PET-MAD, 64 runs (164 atoms): 3,337 to 7,454 s each on 4 vCPUs (AMD EPYC).", "r²SCAN relaxation in our DFT code, 128 runs (164 atoms): 127 to 736 s each on 16 vCPUs (AMD EPYC, Intel Xeon).", "HSE06 single point in our DFT code, 4 runs (164 atoms): 388 to 731 s each on 16 vCPUs (AMD EPYC, Intel Xeon)."]}